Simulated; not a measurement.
{"formula": "AgCu2PSe4", "space_group": "I-42m", "property": "refractive index and optical absorption", "method": {"name": "r²SCAN by independent particles, moved to HSE06's gap, without excitons, local fields, phonons or spin–orbit coupling", "program": "dft", "known_error": "In our tests on 54 crystals with direct gaps over 1.2 eV, it missed the refractive index measured below the gap by 3% on average, while Abbe numbers were about a quarter too high, and absorption near the edge was often only half the measured."}, "notes": ["The onsets share the error of HSE06's gap. In our tests on 80 compounds of Cu or Ag, HSE06 missed the measured gap by 0.35 eV on average, and was usually too narrow.", "The remaining notes are on the crystal's structure and ground state.", "r²SCAN puts Cu's and Ag's filled d levels too high, so such a compound's gap is typically 0.6 to 1.1 eV too narrow, and can close."], "caution": "Some of these results are doubtful; see the notes after them.", "values": {"refractive_index_at_long_wavelengths": 3.12, "electronic_permittivity": 9.74, "refractive_index_at_589_nm": 4.12, "refractive_index_at_589_nm_by_polarisation": {"across c": 4.08, "along c": 4.2}, "birefringence_at_long_wavelengths": 0.064, "birefringence_at_589_nm": 0.128, "abbe_number": null, "onset_of_direct_absorption_at_1_per_μm_eV": 1.33, "onset_above_band_gap_eV": 0.08, "onset_of_direct_absorption_at_10_per_μm_eV": 1.99, "direct_absorption_at_589_nm_per_μm": 16, "efficiency_of_an_ideal_solar_cell_0.5_μm_thick_by_direct_absorption_percent": 30.7}, "structure": {"cell": {"a": 5.789, "c": 10.385}, "sites": [["Ag", "2a", 0, 0, 0], ["Cu", "4d", 0, 0.5, 0.25], ["P", "2b", 0, 0, 0.5], ["Se", "8i", 0.2215, 0.2215, 0.3693]], "relaxed_in": "r²SCAN", "starting_structure": "a calculated one from the Alexandria database"}, "ground_state": {"method": "r²SCAN", "program": "dft", "energy_above_hull_meV_per_atom": 0, "magnetic_order": "none"}, "notes_on_the_results": {"notes": ["Every transition is moved up by 0.72 eV, which makes the least direct gap 1.25 eV, as in HSE06. That is also its band gap.", "The transition across r²SCAN's least direct gap, at Γ, is allowed: its Kane energy 2|p|²/m is 2.1 eV, as a mean over polarisations (0.00 across c and 6.2 along c). Another strong transition lies only 0.13 eV higher, and isn't counted.", "Some polarisation reaches 1 per μm at 1.27 eV, and at 1.40 eV all of them do, a spread of 0.13 eV. By axis, it is first reached at 1.40 eV across c and 1.27 eV along c.", "Up to 8 eV, the mean ε₂, smoothed, has peaks of 11 at 2.3 eV, 13 at 3.6 eV and 7.5 at 5.9 eV.", "Light of 589 nm lies above the direct gap, so the index there is the real part of a complex one, which we haven't tested and which can change fast with the wavelength. The mean index doesn't rise from 656 nm to 486, where it is 3.78 and 2.52, so it has no Abbe number.", "Sunlight (AM1.5G) offers 37.5 mA/cm² above the band gap of 1.25 eV, of which a film 500 nm thick on a mirror, with no reflection at its front, absorbs 34.9. With only the radiative loss of a perfect absorber with that gap, a film's efficiency would be 30.7%. That is as uncertain as the absorption near the edge.", "The shift exceeds the gap that it corrects, so the strength of the absorption near the edge is uncertain. Local fields, which are strong in a molecule or a molecular ion, would lower the index most along its bonds, and can halve the birefringence."]}, "run_times": {"this_property": ["HSE06 single point with band energies (8 atoms, 5×5×5 k-mesh, bands at 4 k-points): 52 s on 16 vCPUs (AMD EPYC).", "r²SCAN single point with independent-particle optics, 2 runs (8 atoms, 200 k-points): 23 s (1 k-point for the optics, 13 empty bands) and 5.2 min (34 empty bands) on 4 vCPUs (AMD EPYC).", "Together these used 36 vCPU-minutes."]}}